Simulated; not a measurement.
{"formula": "Pd6Ge2P", "space_group": "P-62m", "property": "electric field gradients and quadrupole couplings", "method": {"name": "r²SCAN", "program": "dft", "known_error": "In our tests on 74 crystals, 83 quadrupole couplings of various elements lay typically 10% from the measured ones, and within 25% four times in five, though small ones can be far off."}, "notes": ["The gradients are for atoms at rest. Vzz is the tensor's principal value of largest size. A coupling is the size of eQVzz/h, for the isotope's tabulated quadrupole moment Q (Stone, IAEA, INDC(NDS)-0833, 2021). A site's number counts its element's sites in the structure's order."], "caution": "Some of these results are doubtful; see the notes after them.", "structure": {"cell": {"a": 6.633, "c": 3.468}, "sites": [["Pd", "3f", 0.2579, 0, 0], ["Pd", "3g", 0.6067, 0, 0.5], ["Ge", "2c", "1/3", "2/3", 0], ["P", "1b", 0, 0, 0.5]], "relaxed_in": "r²SCAN", "starting_structure": "a calculated one from the Alexandria database"}, "values": {"sites": {"Pd1": {"Vzz_1e21_V_per_m2": null}, "Pd2": {"Vzz_1e21_V_per_m2": null}, "Ge": {"Vzz_1e21_V_per_m2": 7.05, "asymmetry": 0.0, "Vzz_axis": "along c", "isotope": "73Ge", "quadrupole_coupling_size_MHz": 33.4, "highest_NQR_line_MHz": 5.57}, "P": {"Vzz_1e21_V_per_m2": -1.21, "asymmetry": 0.0}}}, "ground_state": {"method": "r²SCAN", "program": "dft", "energy_above_hull_meV_per_atom": 0, "magnetic_order": "none"}, "notes_on_the_results": {"notes": ["In 10²¹ V/m², Vzz comes out as −2.22 (asymmetry 0.57) at Pd1 and −1.88 (asymmetry 0.01) at Pd2. That isn't given as a value, since it's what is left of large parts that cancel, on which our codes have disagreed.", "By Löwdin's projections, Ge's p orbital along the axis of Vzz holds 0.86 electrons, and the two across it 0.98 each on average. These counts move charge from anions to cations, so they compare only between sites with like neighbours, and to about 0.03 electron. In our tests an imbalance of under 0.2 electron followed the gradient poorly.", "At P, a coarser mesh of k-points may change the gradient by up to a quarter, or by 0.04 × 10²¹ V/m² where it is small."]}, "run_times": {"this_property": ["r²SCAN single point with electric field gradients (9 atoms, 3,528 k-points): 29 s on 16 vCPUs (AMD EPYC).", "r²SCAN single point with electric field gradients (9 atoms, 1,800 k-points): 55 s on 4 vCPUs (AMD EPYC).", "r²SCAN single point (9 atoms, 896 k-points): 42 s on 4 vCPUs (AMD EPYC).", "Together these used 14 vCPU-minutes."]}}